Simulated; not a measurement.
{"formula": "Ba2SrYSe4", "space_group": "P2/m", "property": "optical response and colour of a metal", "method": {"name": "r²SCAN+rVV10", "program": "dft", "known_error": "In our tests on 21 metals, its reflectance near 633 nm missed the measured one by 4 percentage points in the median, but by 19 to 28 in copper, TiN and AuAl₂, and in an earlier test by 38 in VN."}, "notes": ["The spectrum is that of independent particles, without local fields or spin–orbit coupling. The free electrons' damping isn't calculated, but taken as 0.1 eV. The transitions between bands are smeared by 0.1 eV, and their lifetimes, which would smooth peaks and dips, are left out.", "A reflectance is a flat surface's at normal incidence, and the colour is that of its mirror reflection in daylight. They and ε are means over polarisations. The film is free-standing and has that mean ε, and the sunlight is AM1.5G. The sphere is far smaller than the wavelength, and a value for a range is a mean over photon energy.", "The lowest plasmon is taken as the first energy at which ε₁ rises through zero with an ε₂ under 2, or under 5 if that zero is sharp. The strongest peak of energy loss can lie far higher."], "values": {"unscreened_plasma_energy_of_free_electrons_eV": 3.16, "least_unscreened_plasma_energy_over_polarisations_eV": 3.0, "polarisation_of_plasmon_and_onset": "none, as they are those of the mean ε", "lowest_plasmon_eV": 1.38, "interband_onset_eV": 0.72, "width_of_clear_window_above_plasmon_eV": 1.91, "reflectance_percent": {"450 nm": 15, "550 nm": 11, "633 nm": 7, "650 nm": 6}, "permittivity_at_633_nm": {"ε1": 2.9, "ε2": 0.34}, "interband_ε2": {"0.5 eV": 0.12, "0.75 eV": 1.4, "1 eV": 0.8, "1.25 eV": 0.41, "1.5 eV": 0.3, "2 eV": 0.19, "3 eV": 0.15, "5 eV": 5.3}, "colour_CIELAB": {"L*": 38, "a*": -3, "b*": -13, "C*": 13}, "sunlight_absorbed_by_an_opaque_piece_percent": 71, "daylight_through_a_10_nm_film_percent": 95, "width_of_hyperbolic_range_eV": 0.0, "absorption_of_a_small_sphere_in_water_um2_per_um3": {"400 to 700 nm": 1.1, "700 to 1350 nm": 22}, "mean_interband_ε2_from_800_to_2500_nm": 0.65}, "structure": {"cell": {"a": 7.625, "b": 4.381, "c": 7.764, "beta": 108.9}, "sites": [["Ba", "1a", 0, 0, 0], ["Ba", "1e", 0.5, 0.5, 0], ["Sr", "1f", 0, 0.5, 0.5], ["Y", "1g", 0.5, 0, 0.5], ["Se", "2m", 0.2552, 0, 0.7243], ["Se", "2n", 0.2718, 0.5, 0.2813]], "relaxed_in": "r²SCAN+rVV10", "starting_structure": "a calculated one from the Alexandria database"}, "ground_state": {"method": "r²SCAN+rVV10", "program": "dft", "energy_above_hull_meV_per_atom": 26, "magnetic_order": "none"}, "notes_on_the_results": {"notes": ["The free electrons' plasma energy is 3.16 eV (3.3 along b, 3.2 at 51° from c and 3.0 at 32° from a). With the transitions between bands, the lowest plasmon lies at 1.38 eV, where the mean ε₁ rises through zero and ε₂, with the free electrons' part, is 0.70.", "Up to 8 eV, the mean ε₂ of the transitions between bands has local peaks of 1.7 at 0.8 eV and 7.2 at 6.1 eV. It first reaches 1 at 0.72 eV. It stays under 1 from the plasmon up to 3.29 eV, which is a clear window of 1.91 eV.", "Between 0.5 and 5 eV, a small sphere of it in water absorbs with its most prominent peak at 1.10 eV, where its cross-section for each volume is 86 μm² per μm³ and ε is −3.5 + 1.0i for the polarisation that absorbs most. The sphere's plasmon needs ε₁ near −3.5 and a small ε₂.", "From 7.38 eV to 7.65 eV, ε₁ is negative for one polarisation and positive for another. But to count as hyperbolic it has to be larger in size than ε₂ in both, and no such range is 0.05 eV wide. Within that stretch it comes nearest at 7.52 eV, where ε is −0.68 + 6.8i at 36° from c and 0.40 + 6.2i at 17° from a."]}, "run_times": {"this_property": ["r²SCAN+rVV10 single point with independent-particle optics (8 atoms, 250 k-points, 141 bands, k·p interpolation between the k-points): 40 s on 16 vCPUs (AMD EPYC)."]}}